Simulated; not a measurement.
{"formula": "Sr10MnRu4O20", "space_group": "I4/mmm", "property": "relaxed structure and formation energy", "method": {"name": "r²SCAN+U (U = 1.7 eV on Mn)", "program": "dft", "known_error": "On oxides and halides with a U in our tests, it missed measured formation enthalpies by 0.03 eV per atom and volumes by 1% on average. Its competing phases and elements may have used any of our builds. Put on one zero, their energies agreed within 0.13 meV per atom in nine of ten, but about one magnetic run in fifty ended in another state."}, "notes": ["A learned potential took the relaxation's first steps, and DFT finished it. No distortion of lower symmetry was looked for, except any that an order of spins or orbitals brings, so the crystal may be unstable against one.", "The hull is built from a list of measured and predicted phases of these elements, in the same method. Most of those were relaxed by a learned potential and then loosely by DFT, which in a few left the potential's cell as it was.", "The energies of the metals with a U, and of O₂, F₂ and Cl₂, each have a shift that is fitted to measured formation enthalpies.", "The states at the Fermi level are averaged over about 0.1 eV.", "A label such as Sr1 counts that element's sites, in the structure's order.", "The formation energy is relative to fcc Sr (ferromagnetic in r²SCAN, unlike the real metal; the moments lower that metal by about 8 meV per Sr atom), Mn's fitted energy, hcp Ru and O₂'s fitted energy.", "Our list of phases has no other structure of this formula, so none was compared.", "The relaxed crystal is itself among the listed phases, one from the Materials Project.", "The calculation leaves out spin–orbit coupling, which is strong on Ru, and can change or remove the moments, and with them the order and any gap.", "r²SCAN+U can choose the wrong magnetic order, or give one to a crystal that really has none."], "caution": "Some of these results are doubtful; see the notes after them.", "values": {"formation_energy_eV_per_atom": -2.499, "energy_above_hull_meV_per_atom": 6, "band_gap_eV": 0.0, "states_at_fermi_level_per_eV_per_atom": 0.15, "unenhanced_sommerfeld_coefficient_mJ_per_K2_per_mol_of_atoms": 0.35, "density_g_per_cm3": 5.79, "volume_Å3_per_atom": 13.57, "magnetic_order": "ferrimagnetic", "kind_of_order_is_decided_in_this_method": false, "net_moment_μB_per_formula_unit": 0.74, "dimensions_of_bonding": 3, "is_polar": false, "nearest_neighbours_Å": {"Mn–O": 1.94, "Ru–O": 1.94, "Sr–O": 2.42}, "neighbours": {"Sr1": "9 O (1 at 2.42, 4 at 2.72 and 4 at 2.74 Å)", "Sr2, Sr3 and Sr4": "9 O at 2.44 to 2.75 Å", "Sr5": "9 O (1 at 2.50, 4 at 2.60 and 4 at 2.75 Å)", "Mn": "6 O (4 at 1.94 and 2 at 1.95 Å) [MnO₆ octahedron]", "Ru1 and Ru2": "6 O at 1.94 to 2.06 Å [RuO₆ octahedron]", "O1": "2 Mn at 1.94 Å (180° apart) and 4 Sr at 2.60 Å", "O2": "1 Mn at 1.95 Å and 5 Sr (1 at 2.42 and 4 at 2.75 Å)", "O3, O4 and O5": "1 Ru at 2.06 Å and 5 Sr (1 at 2.44 to 2.45 and 4 at 2.75 Å)", "O6": "1 Ru at 2.03 Å and 5 Sr (1 at 2.50 and 4 at 2.74 Å)", "O7 and O8": "2 Ru at 1.94 Å (179 to 180° apart) and 4 Sr at 2.68 to 2.72 Å"}, "shortest_distances_of_other_pairs_Å": {"Sr–Mn": 3.24, "Sr–Ru": 3.31, "Sr–Sr": 3.47, "Mn–Mn": 3.88, "Ru–Ru": 3.88}, "lowest_mixture_of_other_formulas": [{"formula": "Sr2RuO4", "space_group": "Cmce", "share_of_atoms": 0.6, "formation_energy_eV_per_atom": -2.441, "structure_is_by_analogy": true}, {"formula": "Sr4MnRuO8", "space_group": "Cmmm", "share_of_atoms": 0.4, "formation_energy_eV_per_atom": -2.603, "structure_is_from": "the Materials Project"}], "energy_above_that_mixture_meV_per_atom": 6}, "structure": {"cell": {"a": 3.876, "c": 63.222}, "sites": [["Sr", "4e", 0, 0, 0.069], ["Sr", "4e", 0, 0, 0.1285], ["Sr", "4e", 0, 0, 0.2708], ["Sr", "4e", 0, 0, 0.3298], ["Sr", "4e", 0, 0, 0.4726], ["Mn", "2a", 0, 0, 0], ["Ru", "4e", 0, 0, 0.1997], ["Ru", "4e", 0, 0, 0.401], ["O", "4c", 0, 0.5, 0], ["O", "4e", 0, 0, 0.0308], ["O", "4e", 0, 0, 0.1672], ["O", "4e", 0, 0, 0.2323], ["O", "4e", 0, 0, 0.3683], ["O", "4e", 0, 0, 0.433], ["O", "8g", 0, 0.5, 0.0992], ["O", "8g", 0, 0.5, 0.1997]], "relaxed_in": "r²SCAN+U (U = 1.7 eV on Mn)", "before_relaxation": {"source": "a calculated one from the Materials Project", "space_group": "I4/mmm", "cell": {"a": 3.919, "c": 63.985}, "sites": [["Sr", "4e", 0, 0, 0.0693], ["Sr", "4e", 0, 0, 0.1292], ["Sr", "4e", 0, 0, 0.2706], ["Sr", "4e", 0, 0, 0.3295], ["Sr", "4e", 0, 0, 0.4726], ["Mn", "2a", 0, 0, 0], ["Ru", "4e", 0, 0, 0.2], ["Ru", "4e", 0, 0, 0.4002], ["O", "4c", 0, 0.5, 0], ["O", "4e", 0, 0, 0.0315], ["O", "4e", 0, 0, 0.1674], ["O", "4e", 0, 0, 0.2326], ["O", "4e", 0, 0, 0.3674], ["O", "4e", 0, 0, 0.4322], ["O", "8g", 0, 0.5, 0.1001], ["O", "8g", 0, 0.5, 0.2]]}}, "notes_on_the_results": {"notes": ["Through its 9 O, Sr1 shares faces with 5 Sr and 4 Ru, edges with 4 Sr, and corners with 8 Sr and 1 Mn. Through their 9 O, Sr2 to Sr4 each share faces with 5 Sr and 4 Ru, edges with 4 Sr, and corners with 8 Sr and 1 Ru. Through its 9 O, Sr5 shares faces with 5 Sr and 4 Mn, edges with 4 Sr, and corners with 8 Sr and 1 Ru. Through its 6 O, Mn shares faces with 8 Sr, and corners with 2 Sr and 4 Mn (Mn–O–Mn 180°). Through its 6 O, each Ru shares faces with 8 Sr, and corners with 2 Sr and 4 Ru (Ru–O–Ru 179 to 180°).", "The magnetic order is undecided, since the lowest states are too close to rank with confidence.", "In its magnetic order, a distortion strains the crystal by up to 0.5% and shifts atoms by up to 0.03 Å, which is averaged out in the structure that is given. Before that averaging, half of Ru2 has 6 O at 1.91 to 2.08 Å and half has 6 O at 1.91 to 2.05 Å; half of Ru1 has 6 O at 1.91 to 2.05 Å and half has 6 O (1 at 1.91, 3 at 1.95 and 2 at 2.07 Å).", "Occupations of the d shells' natural orbitals, out of 1 for each spin, with U = 1.7 eV on Mn: Mn, majority 1.00, 0.99 × 2, 0.62, 0.48 and minority 0.30, 0.25, 0.13, 0.12 × 2.", "The electrons with a U may settle in several states, and this is the lowest that a search found in this cell.", "The crystal comes out as a metal with its U, which suits insulators: a U favours moments, and an order of charges or orbitals that would open a gap can be missed."]}, "run_times": {"relaxation_and_ground_state": ["The learned potential PET-OMat, first guess at the structure, which DFT may not use (35 atoms): 12 s on 4 vCPUs (AMD EPYC).", "r²SCAN+U single point, 34 runs (spin-polarised): from 11 s (35 atoms, 49 k-points) to 16 min (140 atoms, 144 k-points, light settings) on 16 vCPUs, summing to 84 min.", "r²SCAN+U single point (140 atoms, 144 k-points, spin-polarised, light settings): 23 min on 32 vCPUs (Intel Xeon).", "r²SCAN+U search for the lowest filling of the orbitals, 2 runs (spin-polarised, light settings): 3.1 min (35 atoms, 25 k-points) and 6.0 min (140 atoms, 5 k-points) on 16 vCPUs (AMD EPYC).", "r²SCAN+U relaxation, 7 runs (spin-polarised): from 60 s (35 atoms, 121 k-points, 5 steps) to 23 min (140 atoms, 40 k-points, 14 steps) on 16 vCPUs, summing to 96 min.", "r²SCAN+U single point (35 atoms, 81 k-points, light settings): 48 s on 16 vCPUs (Intel Xeon).", "r²SCAN+U single point with band energies (140 atoms, 75 k-points, bands at 58 k-points, spin-polarised): 9.8 min on 16 vCPUs (AMD EPYC).", "Together these used 66 vCPU-hours."]}}